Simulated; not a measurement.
{"formula": "CaYPuO6", "space_group": "P-31c", "property": "magnetic ground state among collinear orders", "method": {"name": "r²SCAN", "program": "dft", "known_error": "On compounds of Ce, Yb and the actinides in our tests, it told rightly whether a magnet has a net moment or is an antiferromagnet in 29 of 41, and gave moments to 30 of 43 that have no magnetic order."}, "notes": ["The moments are spins alone, and a site's is that within a sphere whose radius is about 0.4 of its atom's shortest bond.", "The values with spin–orbit coupling rest on a further run, with no atom moved and the spins started along c. All the others leave it out. A small change in an actinide's spin doesn't show that the coupling matters little.", "A partly filled 5f shell has several states in r²SCAN, and a calculation can end in one that is up to 0.1 eV per atom above the lowest, with another gap and another ranking of the magnetic orders.", "The moments on plutonium are the spins alone, without the orbital moment, which opposes the spin and is usually as large or larger. The real moments on plutonium, and their order, may be quite different, or they may vanish.", "r²SCAN puts the filled 5f levels of plutonium too high and the empty ones too low, so the real gap may be much wider than r²SCAN's, as it was by 1.5 to 2 eV in our tests of three dioxides.", "With spin–orbit coupling a gap in r²SCAN is usually too narrow, so it needn't be nearer the real one than the gap without."], "caution": "Some of these results are doubtful; see the notes after them.", "values": {"magnetic_order": "ferromagnetic", "kind_of_order_is_decided_in_this_method": false, "net_moment_μB_per_formula_unit": 1.0, "magnetisation_T": 0.088, "site_moments_μB": {"Pu": 1.16, "O": -0.06}, "with_spin_orbit": {"sizes_of_spin_moments_μB": {"Pu": 1.06}, "net_spin_moment_μB_per_formula_unit": 0.95}, "without_it_on_the_same_k_points": {"sizes_of_spin_moments_μB": {"Pu": 1.16}, "net_spin_moment_μB_per_formula_unit": 1.0}, "list_of_orders": [{"order": "parallel spins", "energy_meV_per_magnetic_atom": 0}, {"order": "spins opposed in 1/4 of the Pu–Pu pairs at 5.73 Å", "energy_meV_per_magnetic_atom": 0.2}, {"order": "spins opposed in half of the Pu–Pu pairs at 5.73 Å", "energy_meV_per_magnetic_atom": 0.4}, {"order": "spins opposed in 7/12 of the Pu–Pu pairs at 5.73 Å", "energy_meV_per_magnetic_atom": 0.5}]}, "structure": {"cell": {"a": 5.723, "c": 9.381}, "sites": [["Ca", "2b", 0, 0, 0], ["Y", "2c", "1/3", "2/3", 0.25], ["Pu", "2d", "2/3", "1/3", 0.25], ["O", "12i", 0.0341, 0.3749, 0.6363]], "relaxed_in": "r²SCAN", "starting_structure": "a calculated one from the Alexandria database"}, "ground_state": {"method": "r²SCAN", "program": "dft", "energy_above_hull_meV_per_atom": 83}, "notes_on_the_results": {"notes": ["By their coarse meshes of k-points, the list's energies can be several meV off.", "The lowest orders that were compared lie within 1 meV per magnetic atom of each other, so in this method the crystal would order only below about 10 K, if at all, unless other pairs of spins couple more strongly.", "The magnetic order is undecided, since the lowest states are too close to rank with confidence. One of them has opposed spins and no net moment, and the values are for another.", "This is the lowest state found from seven collinear starts. The list's distances and energies, per Pu, are from rougher runs with fewer k-points, on the structure relaxed from parallel spins. The gap depends on the order: in r²SCAN and on the same k-points, another state, with opposed spins and no net moment, has a gap that is 0.09 eV wider. The list leaves out further states, from +0.6 up."]}}